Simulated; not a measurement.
{"formula": "K2ReOCl5", "space_group": "Pnma", "property": "relaxed structure and formation energy", "method": {"name": "r²SCAN+rVV10", "program": "dft"}, "notes": ["A learned potential took the relaxation's first steps, and DFT finished it. No distortion of lower symmetry was looked for, except any that an order of spins or orbitals brings, so the crystal may be unstable against one.", "The values with spin–orbit coupling rest on a further run, with no atom moved. All the others leave it out.", "The hull is built from a list of measured and predicted phases of these elements, in the same method. Most of those were relaxed by a learned potential and then loosely by DFT, which in a few left the potential's cell as it was.", "In our tests the cohesive energies of 22 transition metals missed by 0.4 eV per atom on average, and a compound carries its elements' errors in proportion.", "A label such as Cl1 counts that element's sites, in the structure's order.", "The formation energy is relative to bcc K, hcp Re, O₂ molecules and Cl₂ molecules."], "caution": "Some of these results are doubtful; see the notes after them.", "structure": {"cell": {"a": 12.973, "b": 9.917, "c": 6.657}, "sites": [["K", "8d", 0.1397, 0.0012, 0.1753], ["Re", "4c", 0.4042, 0.25, 0.1675], ["O", "4c", 0.0041, 0.25, 0.489], ["Cl", "4c", 0.2506, 0.25, 0.4004], ["Cl", "4c", 0.2739, 0.25, 0.9175], ["Cl", "4c", 0.4992, 0.25, 0.4743], ["Cl", "8d", 0.1087, 0.5107, 0.6871]], "relaxed_in": "r²SCAN+rVV10", "before_relaxation": {"source": "a calculated one from the Materials Project", "space_group": "Pnma", "cell": {"a": 13.547, "b": 10.185, "c": 6.967}, "sites": [["K", "8d", 0.1397, 0.0013, 0.1803], ["Re", "4c", 0.4022, 0.25, 0.1762], ["O", "4c", 0.0007, 0.25, 0.474], ["Cl", "4c", 0.2554, 0.25, 0.4012], ["Cl", "4c", 0.278, 0.25, 0.9322], ["Cl", "4c", 0.4959, 0.25, 0.4692], ["Cl", "8d", 0.1109, 0.5155, 0.6957]]}}, "values": {"formation_energy_eV_per_atom": -1.678, "energy_above_hull_meV_per_atom": 28, "cohesive_energy_eV_per_atom": 3.82, "band_gap_eV": 1.03, "gap_is_direct": true, "least_direct_gap_eV": 1.03, "density_g_per_cm3": 3.55, "volume_Å3_per_atom": 23.79, "magnetic_order": "none", "formation_energy_with_spin_orbit_eV_per_atom": -1.675, "band_gap_with_spin_orbit_eV": 0.98, "least_direct_gap_with_spin_orbit_eV": 0.98, "dimensions_of_bonding": 3, "is_polar": false, "nearest_neighbours_Å": {"Re–O": 1.66, "Re–Cl": 2.37, "K–Cl": 3.17}, "neighbours": {"K": "10 Cl at 3.17 to 3.47 Å", "Re": "1 O at 1.66 Å and 5 Cl at 2.37 to 2.52 Å [ReOCl₅ octahedron, uneven bonds, angles 82 to 98°]", "O": "1 Re at 1.66 Å", "Cl1, Cl2, Cl3 and Cl4": "1 Re at 2.37 to 2.52 Å and 4 K at 3.17 to 3.47 Å"}, "shortest_distances_of_other_pairs_Å": {"K–O": 3.68}, "lowest_mixture_of_other_formulas": [{"formula": "K2ReCl6", "space_group": "Fm-3m", "share_of_atoms": 0.667, "formation_energy_eV_per_atom": -1.634, "structure_is_from": "the Materials Project"}, {"formula": "K2ReO3Cl3", "space_group": "Pnma", "share_of_atoms": 0.333, "formation_energy_eV_per_atom": -1.85, "structure_is_by_analogy": true}], "energy_above_that_mixture_meV_per_atom": 28}, "notes_on_the_results": {"notes": ["Learned potentials relaxed some other structures of this formula and put them higher, and DFT didn't calculate them. The nearest is in space group I4/mmm, and is estimated to lie about 205 meV per atom higher.", "The relaxed crystal is itself among the listed phases, one from the Materials Project, and the Materials Project or the COD lists a sample in its space group.", "No moments survive from a start with parallel spins.", "The band gap is direct, at Γ.", "At its size, the gap in r²SCAN+rVV10 is typically 20 to 40% too narrow, by our tests, and can be under half the real one."], "on_the_method": {"known_error": "On compounds with a large volume per atom in our tests, it missed measured formation enthalpies by 0.06 eV per atom and volumes by 1.7% on average. Its competing phases and elements may have used any of our builds. Put on one zero, their energies agreed within 0.13 meV per atom in nine of ten, but about one magnetic run in fifty ended in another state."}}, "run_times": {"relaxation_and_ground_state": ["The learned potential PET-MAD, first guess at the structure, which DFT may not use (36 atoms): 15 s on 4 vCPUs (Intel Xeon).", "r²SCAN+rVV10 single point, 2 runs (36 atoms): 16 s (48 k-points) and 25 s (12 k-points, spin-polarised) on 16 vCPUs (AMD EPYC).", "r²SCAN+rVV10 single point (36 atoms, 12 k-points): 22 s on 4 vCPUs (AMD EPYC).", "r²SCAN+rVV10 relaxation (36 atoms, 12 k-points, 6 steps): 17 s on 16 vCPUs (AMD EPYC).", "r²SCAN+rVV10 single point with band energies, 2 runs (36 atoms, 12 k-points): 9 s (bands at 4 k-points) and 22 s (bands at 36 k-points) on 16 vCPUs (AMD EPYC).", "r²SCAN+rVV10+SOC single point with band energies (36 atoms, 12 k-points, bands at 11 k-points): 32 s on 16 vCPUs (AMD EPYC).", "Together these used 35 vCPU-minutes."]}}